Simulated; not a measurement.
{"formula": "Tl3PuS3", "space_group": "P2_1/m", "property": "electric field gradients and quadrupole couplings", "method": {"name": "r²SCAN+rVV10", "program": "dft", "known_error": "In our tests on 74 crystals, none a known magnet or with a U, 83 quadrupole couplings lay typically 10% from the measured ones, but small ones can be far off, and in four salts with nearly degenerate d orbitals Fe's Mössbauer splittings were mostly 1.6 to 3 times too large."}, "notes": ["The gradients are for atoms at rest. Vzz is the tensor's principal value of largest size. A coupling is the size of eQVzz/h, for the isotope's tabulated quadrupole moment Q (Stone, IAEA, INDC(NDS)-0833, 2021). A site's number counts its element's sites in the structure's order.", "Spin–orbit coupling is left out, which can move the gradients at and beside Tl and Pu. In our tests it moved some heavy elements' by next to nothing, and Bi's in Bi₂Se₃ by over half.", "We haven't compared a gradient at Tl1, Tl2 and Tl3 with measurement, so the known error doesn't cover it.", "The gradients are those of the magnetic state, whose order, uneven filling of the orbitals or slight distortion can give a site a gradient or an asymmetry that the structure's symmetry forbids. Where it makes a site's atoms differ, the largest is given. An NQR line leaves out the hyperfine field of that order, which would split it.", "The remaining notes are on the crystal's structure and ground state.", "A partly filled 5f shell has several states in r²SCAN, and a calculation can end in one that is up to 0.1 eV per atom above the lowest, with another gap and another ranking of the magnetic orders.", "r²SCAN puts the filled 5f levels of plutonium too high and the empty ones too low, so the real gap may be much wider than r²SCAN's.", "The ground state's two gaps alone don't show whether spin–orbit coupling has inverted the bands.", "With spin–orbit coupling a gap in r²SCAN+rVV10 is usually too narrow, unless the bands are inverted, so it needn't be nearer the real one than the gap without.", "r²SCAN+rVV10 can choose the wrong magnetic order, or give one to a crystal that really has none."], "caution": "Some of these results are doubtful; see the notes after them.", "structure": {"cell": {"a": 8.497, "b": 4.136, "c": 11.75, "beta": 97.42}, "sites": [["Tl", "2e", 0.105, 0.25, 0.3521], ["Tl", "2e", 0.1811, 0.25, 0.8555], ["Tl", "2e", 0.6683, 0.25, 0.884], ["Pu", "2e", 0.6117, 0.25, 0.3825], ["S", "2e", 0.1676, 0.25, 0.6037], ["S", "2e", 0.6117, 0.25, 0.6198], ["S", "2e", 0.577, 0.25, 0.1459]], "relaxed_in": "r²SCAN+rVV10", "starting_structure": "a calculated one from the Alexandria database"}, "values": {"sites": {"Tl1": {"Vzz_1e21_V_per_m2": -6.57, "asymmetry": 0.8}, "Tl2": {"Vzz_1e21_V_per_m2": -10.5, "asymmetry": 0.26}, "Tl3": {"Vzz_1e21_V_per_m2": -8.99, "asymmetry": 0.46}, "Pu": {"Vzz_1e21_V_per_m2": null}, "S1": {"Vzz_1e21_V_per_m2": 5.93, "asymmetry": 0.26, "Vzz_axis": "along c (towards a neighbouring Tl)", "isotope": "33S", "quadrupole_coupling_size_MHz": 9.96, "highest_NQR_line_MHz": 5.04}, "S2": {"Vzz_1e21_V_per_m2": 1.32, "asymmetry": 0.94, "Vzz_axis": "at 57° to its shortest bond (to Pu)", "isotope": "33S", "quadrupole_coupling_size_MHz": 2.22, "highest_NQR_line_MHz": 1.26}, "S3": {"Vzz_1e21_V_per_m2": -5.81, "asymmetry": 0.1, "Vzz_axis": "towards a neighbouring Pu", "isotope": "33S", "quadrupole_coupling_size_MHz": 9.75, "highest_NQR_line_MHz": 4.88}}}, "ground_state": {"method": "r²SCAN+rVV10", "program": "dft", "energy_above_hull_meV_per_atom": 0, "magnetic_order": "ferromagnetic", "kind_of_order_is_decided_in_this_method": false}, "notes_on_the_results": {"notes": ["In 10²¹ V/m², Vzz comes out as +14.3 (asymmetry 0.19) at Pu. That isn't given as a value, since the f shell may be partly filled, and this calculation can't be relied on for which of its orbitals are filled.", "By Löwdin's projections, S1's p orbital along the axis of Vzz holds 1.44 electrons, and the two across it 1.57 each on average; S2's p orbital along the axis of Vzz holds 1.50 electrons, and the two across it 1.53 each on average; S3's p orbital along the axis of Vzz holds 1.61 electrons, and the two across it 1.49 each on average. These counts move charge from anions to cations, so they compare only between sites with like neighbours, and to about 0.03 electron. In our tests an imbalance of under 0.2 electron followed the gradient poorly.", "Where the asymmetry is near 1, Vzz's sign and axis say little.", "The remaining notes are on the crystal's structure and ground state.", "The ground state's moments on plutonium are the spins alone, without the orbital moments that spin–orbit coupling brings. The real moments on plutonium, and their order, may be quite different, or they may vanish.", "The magnetic order is undecided, since the lowest states are too close to rank with confidence.", "The gap depends on the order: in r²SCAN+rVV10 and on the same k-points, another state, with opposed spins and no net moment, has a gap that is 0.23 eV wider."]}, "run_times": {"this_property": ["r²SCAN+rVV10 single point with electric field gradients (14 atoms, 120 k-points, spin-polarised): 3.7 min on 16 vCPUs (Intel Xeon).", "r²SCAN+rVV10 single point (14 atoms, 120 k-points, spin-polarised): 3.1 min on 16 vCPUs (Intel Xeon).", "Together these used 1.8 vCPU-hours."]}}